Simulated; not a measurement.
{"formula": "Cs2KTl3Cl6", "space_group": "C2/m", "property": "relaxed structure and formation energy", "method": {"name": "r²SCAN+rVV10", "program": "our DFT code"}, "notes": ["A learned potential took the relaxation's first steps, and DFT finished it. No distortion of lower symmetry was looked for, except any that an order of spins or orbitals brings, so the crystal may be unstable against one.", "The values with spin–orbit coupling rest on a further run, with no atom moved. All the others leave it out. In our tests on six compounds, our DFT code and VASP differed by 0.01 eV per atom on average in the coupling's effect on the formation energy.", "The hull is built from a list of measured and predicted phases of these elements, in the same method. Most of those were relaxed by a learned potential and then loosely by DFT, which in a few left the potential's cell as it was.", "Without spin–orbit coupling, which lowers free atoms of Tl, Pb, Bi and Po, the cohesive energy is too high.", "A label such as Tl1 counts that element's sites, in the structure's order.", "The formation energy is relative to bcc Cs, bcc K, hcp Tl and Cl₂ molecules.", "Our list of phases has no other structure of this formula, so none was compared.", "Without spin–orbit coupling, the gap in r²SCAN+rVV10 of a halide of Tl or Pb is typically about 10% too narrow.", "With spin–orbit coupling a gap in r²SCAN+rVV10 is usually too narrow, so it needn't be nearer the real one than the gap without."], "caution": "Some of these results are doubtful; see the notes after them.", "values": {"formation_energy_eV_per_atom": -1.731, "energy_above_hull_meV_per_atom": 38, "cohesive_energy_eV_per_atom": 3.18, "band_gap_eV": 3.87, "gap_is_direct": false, "least_direct_gap_eV": 4.08, "density_g_per_cm3": 4.66, "volume_Å3_per_atom": 33.55, "magnetic_order": "none", "formation_energy_with_spin_orbit_eV_per_atom": -1.688, "band_gap_with_spin_orbit_eV": 3.63, "least_direct_gap_with_spin_orbit_eV": 3.85, "dimensions_of_bonding": 3, "is_polar": false, "nearest_neighbours_Å": {"Tl–Cl": 2.95, "K–Cl": 3.04, "Cs–Cl": 3.39}, "neighbours": {"Cs": "7 Cl at 3.39 to 3.59 Å", "K": "6 Cl (2 at 3.04 and 4 at 3.23 Å) [KCl₆ octahedron, angles 82 to 98°]", "Tl1": "6 Cl (2 at 3.11 and 4 at 3.30 Å) [TlCl₆ octahedron, angles 85 to 95°]", "Tl2": "5 Cl (1 at 2.95, 2 at 3.16 and 2 at 3.17 Å) [TlCl₅ square pyramid]", "Cl1": "1 K at 3.04 Å, 2 Tl at 3.16 Å and 3 Cs (2 at 3.40 and 1 at 3.57 Å)", "Cl2": "3 Tl (1 at 3.11 and 2 at 3.17 Å) and 3 Cs (2 at 3.39 and 1 at 3.59 Å)", "Cl3": "3 Tl (1 at 2.95 and 2 at 3.30 Å), 2 K at 3.23 Å and 1 Cs at 3.52 Å"}, "shortest_distances_of_other_pairs_Å": {"Cs–Tl": 3.89}, "lowest_mixture_of_other_formulas": [{"formula": "TlCl", "space_group": "Pm-3m", "share_of_atoms": 0.5, "formation_energy_eV_per_atom": -1.214, "structure_is_from": "the Materials Project"}, {"formula": "CsCl", "space_group": "Pm-3m", "share_of_atoms": 0.333, "formation_energy_eV_per_atom": -2.341, "structure_is_from": "the Materials Project"}, {"formula": "KCl", "space_group": "Fm-3m", "share_of_atoms": 0.167, "formation_energy_eV_per_atom": -2.288, "structure_is_from": "the Materials Project"}], "energy_above_that_mixture_meV_per_atom": 38}, "structure": {"cell": {"a": 19.027, "b": 4.866, "c": 8.697, "beta": 89.77}, "sites": [["Cs", "4i", 0.3167, 0, 0.7532], ["K", "2a", 0, 0, 0], ["Tl", "2c", 0, 0, 0.5], ["Tl", "4i", 0.3429, 0, 0.2525], ["Cl", "4i", 0.1595, 0, -0.0213], ["Cl", "4i", 0.1632, 0, 0.515], ["Cl", "4i", 0.4981, 0, 0.2438]], "relaxed_in": "r²SCAN+rVV10", "before_relaxation": {"source": "a calculated one from the Alexandria database", "space_group": "C2/m", "cell": {"a": 20.634, "b": 4.725, "c": 9.445, "beta": 102.29}, "sites": [["Cs", "4i", 0.3333, 0, 0.6758], ["K", "2a", 0, 0, 0], ["Tl", "2c", 0, 0, 0.5], ["Tl", "4i", 0.3397, 0, 0.169], ["Cl", "4i", 0.1571, 0, 0.0573], ["Cl", "4i", 0.1601, 0, 0.588], ["Cl", "4i", 0.4947, 0, 0.2409]]}}, "notes_on_the_results": {"notes": ["The crystal's relaxation moved far from the starting structure.", "Through its 6 Cl, Tl1 shares edges with 6 Tl. Through its 5 Cl, Tl2 shares edges with 4 Tl. That count leaves out Cs and K.", "No moments survive from a start with parallel spins.", "The band gap is indirect, from the zone-boundary point k = (0.5, 0.5, 0.5) to the zone-boundary point k = (1, 0, 0.5). The least direct gap lies at the zone-boundary point k = (1, 0, 0.5). Here k is in the reciprocal axes of the conventional cell."], "on_the_method": {"known_error": "On compounds with a large volume per atom in our tests, it missed measured formation enthalpies by 0.06 eV per atom and volumes by 1.7% on average. Its competing phases and elements may have used any of our builds. Put on one zero, their energies agreed within 0.13 meV per atom in nine of ten, but about one magnetic run in fifty ended in another state."}}, "run_times": {"relaxation_and_ground_state": ["The learned potential PET-MAD, first guess at the structure, which DFT may not use (12 atoms): 12 s on 4 vCPUs (AMD EPYC).", "Our DFT code, r²SCAN+rVV10 single point, 2 runs (12 atoms): 12 s (16 k-points) and 15 s (25 k-points, spin-polarised) on 4 vCPUs (Intel Xeon).", "Our DFT code, r²SCAN+rVV10 relaxation, 3 runs (12 atoms): from 8 s (24 k-points, 2 steps) to 24 s (25 k-points, 13 steps) on 16 vCPUs (Intel Xeon), summing to 49 s.", "Our DFT code, r²SCAN+rVV10 single point with band energies, 2 runs (12 atoms, 24 k-points): 7 s (bands at 27 k-points) and 14 s (bands at 80 k-points) on 16 vCPUs (Intel Xeon).", "Our DFT code, r²SCAN+rVV10+SOC single point with band energies, 2 runs (12 atoms, 16 k-points): 11 s (bands at 12 k-points) and 17 s (with a search for the band edges over many further k-points) on 16 vCPUs (Intel Xeon).", "Together these used 29 vCPU-minutes."]}}